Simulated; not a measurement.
{"formula": "ScN", "space_group": "Fm-3m", "property": "core-level shift in X-ray photoemission", "of": {"line": "N 1s", "reference": "TiN, in space group 225"}, "method": {"name": "r²SCAN without spin–orbit coupling, with a core electron taken out of one atom in a supercell of 54 atoms, and the valence electrons relaxed (ΔSCF). Our own script subtracts the reference crystal's result", "program": "VASP 6.6.1, with our DFT code and pydefect 0.10.1 for a charged supercell's images", "known_error": "In our tests on 31 lines of mostly covalent crystals with a gap and no oxygen or halogen, it missed the measured shifts by 0.3 eV on average, usually too high, and by about 0.9 in diamond, AlN and ZnS, while in ionic oxides most shifts were about 1 eV too high."}, "notes": ["The hole leaves the supercell charged. The screening part includes a correction of +0.24 eV for its periodic images, with the electrons' permittivity of 10.2 that our DFT code gives in r²SCAN.", "Counted from the valence band's top, as the known error's measurements of such crystals are too, a shift tells as much of that top as of the atom's charge. Counted from the Fermi level, as most spectra are, the line would lie higher by up to that top's real distance from the conduction band. The top is r²SCAN's, whose error differs between kinds of state, so a small shift between two crystals with unlike tops may be the functional's.", "A positive shift is a higher binding energy than the reference's. The initial-state part is from the level's depth in the ground state, and the screening part is positive where the hole is screened less well than in the reference. Satellites, vibrations and surfaces are left out.", "The level's depth is from the crystal's own cell, and the screening part from two runs of the supercell with the same settings, with the hole and without. There the hole's atom is a species of its own, and the others may have softer PAW files.", "The reference was calculated at its measured structure."], "caution": "The crystal's structure or ground state is in some doubt; see the notes after the results.", "values": {"binding_energy_from_the_valence_band_top_eV": 395.03, "binding_energy_shift_eV": -2.14, "initial_state_part_eV": -2.54, "screening_part_eV": 0.4, "counted_from": "the valence band's top", "reference_counted_from": "the Fermi level"}, "structure": {"cell": {"a": 4.498}, "sites": [["Sc", "4a", 0, 0, 0], ["N", "4b", 0.5, 0.5, 0.5]], "relaxed_in": "r²SCAN", "starting_structure": "a measured one from the Crystallography Open Database"}, "ground_state": {"method": "r²SCAN", "program": "our DFT code", "energy_above_hull_meV_per_atom": 0, "magnetic_order": "none"}, "notes_on_the_results": {"notes": ["The remaining notes are on the crystal's structure and ground state.", "In r²SCAN, a gap as narrow as this crystal's is often half the real one, or less."]}, "run_times": {"this_property": ["Our DFT code, r²SCAN DFPT permittivity and Born charges with their ground state (2 atoms, 11×11×11 k-mesh, 14×14×14 k-mesh for the density and further k-points of its own for the field's response): 11 s on 4 vCPUs (AMD EPYC).", "pydefect, image-charge correction: 2 s on 4 vCPUs (AMD EPYC).", "Its runs, timed or not, include those on its reference."]}}